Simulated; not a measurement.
{"formula": "AgCuPd2F8", "space_group": "C2/m", "property": "plasma frequency and Fermi velocity", "method": {"name": "r²SCAN+U (U = 3 eV on Cu)", "program": "The DFT code and BoltzTraP2 26.3.1", "known_error": "In our tests on 28 metals, its plasma frequencies missed the measured ones by 13% in the median and were mostly too high, most of all in the magnets Fe and FeSn, at 1.7 and 2.6 times the measured."}, "notes": ["BoltzTraP2 interpolated the bands from 951 irreducible k-points. The sums over the Fermi surface are at 300 K, without spin–orbit coupling. The plasma frequency is Drude's, unscreened. All electrons are taken to have one mean free path λ, which isn't calculated. Correlations that make electrons heavier are left out.", "These figures depend on the U, and this method can leave a real Mott insulator metallic.", "These are the figures of the magnetic order that is given, and can change much with that order.", "The remaining notes are on the crystal's structure and ground state.", "r²SCAN+U can choose the wrong magnetic order, or give one to a crystal that really has none."], "caution": "The crystal's structure or ground state is in some doubt; see the notes after the results.", "structure": {"cell": {"a": 6.843, "b": 6.615, "c": 7.22, "beta": 95.49}, "sites": [["Ag", "2a", 0, 0, 0], ["Cu", "2c", 0, 0, 0.5], ["Pd", "4i", 0.4836, 0, 0.7369], ["F", "4i", 0.2784, 0, 0.5193], ["F", "4i", 0.3242, 0, 0.0442], ["F", "8j", 0.0077, 0.2018, 0.2747]], "relaxed_in": "r²SCAN+U (U = 3 eV on Cu)", "starting_structure": "a calculated one from the Alexandria database"}, "values": {"plasma_frequency_eV": 0.77, "rms_fermi_velocity_1e5_m_per_s": 0.79, "resistivity_times_mean_free_path_1e-16_ohm_m2": 75.4, "lowest_plasma_frequency_eV": 0.62, "highest_plasma_frequency_eV": 0.96, "resistivity_times_mean_free_path_along_best_axis_1e-16_ohm_m2": 54.4, "resistivity_times_mean_free_path_along_worst_axis_1e-16_ohm_m2": 103, "spin_polarisation_of_current_percent": 100}, "ground_state": {"method": "r²SCAN+U", "program": "dft", "energy_above_hull_meV_per_atom": 72, "magnetic_order": "ferrimagnetic", "kind_of_order_is_decided_in_this_method": false}, "notes_on_the_results": {"notes": ["The plasma frequency is 0.96 eV at 7° from a, 0.68 along b and 0.62 at 7° from the normal to the ab plane, with a root mean square of 0.77.", "The resistivity times λ is 54.4 × 10⁻¹⁶ Ω m² at 15° from a, 85.4 along b and 103 at 15° from the normal to the ab plane, with a harmonic mean of 75.4.", "The mean plasma frequency is 0.77 eV for the spin of the positive moments and 0.00 eV for the spin of the negative moments, which add in squares. In these sums the two spins have 0.50 and 0.00 states per eV and atom. With one relaxation time, the current's spin polarisation is 100%, in favour of the spin of the positive moments.", "The remaining notes are on the crystal's structure and ground state.", "The magnetic order is undecided, since the lowest states are too close to rank with confidence.", "The crystal comes out as a metal with its U, which suits insulators: a U favours moments, and an order of charges or orbitals that would open a gap can be missed."]}, "run_times": {"this_property": ["r²SCAN+U single point with band energies, 6 runs (12 atoms, 576 k-points, spin-polarised): from 36 s to 67 s (both of those: bands at 320 k-points) on 16 vCPUs (AMD EPYC), summing to 5.3 min.", "BoltzTraP2, band interpolation and Boltzmann transport, 3 runs (12 atoms, 7 bands): from 4 s (141 irreducible k-points) to 7 s (951 irreducible k-points) on 4 vCPUs (AMD EPYC), summing to 15 s.", "Together these used 86 vCPU-minutes."]}}